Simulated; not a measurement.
{"material": "amorphous Ge₃₂As₂₄Te₄₄", "nominal_atomic_percent": {"As": 24.0, "Ge": 32.0, "Te": 44.0}, "how_its_cells_were_made": "A learned potential (a NEP) cooled 6 melts of about 100 atoms (starting temperature 1200 K) at 0.7 K/ps, under 0.3 GPa, and another, PET-MAD, annealed them. VASP, in r²SCAN+rVV10 without spin, then relaxed each glass's atoms and volume at 0 K. The melts were cooled under a load, which was chosen to bring six trial glasses near their measured densities. So fast a quench leaves more disorder than a real glass has, and the composition may really crystallise or unmix.", "cell": "Number 2 of 6. One cell's values scatter about the glass's.", "atoms_in_the_cell": {"As": 24, "Ge": 32, "Te": 44}, "structure": {"method": "A learned potential's quench, last relaxed in r²SCAN+rVV10 by our DFT code.", "cubic_cell_side_angstrom": 14.415, "positions_angstrom": {"As": [[0.55, 5.76, 1.13], [7.68, 8.71, 6.79], [2.47, 8.78, 13.4], [10.41, 0.72, 13.38], [2.88, 14.16, 8.36], [7.51, 1.77, 5.46], [7.79, 1.93, 0.14], [9.36, 3.37, 5.57], [6.33, 7.32, 5.24], [9.39, 12.85, 13.27], [8.13, 8.76, 3.01], [4.67, 5.28, 8.23], [9.47, 6.8, 3.92], [12.68, 0.75, 12.4], [13.55, 9.86, 0.82], [8.01, 10.32, 4.9], [9.74, 10.37, 1.86], [11.81, 7.74, 7.33], [4.03, 7.94, 5.82], [7.91, 13.51, 11.36], [8.69, 4.9, 7.37], [4.48, 6.7, 1.81], [6.27, 11.89, 12.26], [13.44, 6.41, 13.75]], "Ge": [[6.92, 1.15, 12.36], [11.74, 11.97, 7.68], [8.39, 12.35, 1.15], [12.37, 5.27, 6.64], [6.39, 5.19, 6.46], [11.7, 7.56, 3.48], [3.51, 1.29, 10.23], [4.92, 8.57, 10.55], [5.11, 3.02, 9.21], [1.34, 9.72, 9.68], [0.23, 2.22, 2.76], [10.82, 1.77, 6.83], [9.54, 7.11, 6.44], [12.08, 7.14, 9.73], [2.66, 6.51, 0.01], [2.5, 11.58, 6.54], [5.03, 13.8, 7.24], [11.18, 0.96, 1.3], [0.02, 2.32, 7.83], [7.99, 10.08, 12.82], [0.02, 8.63, 13.27], [9.42, 3.86, 14.29], [2.6, 9.75, 1.29], [11.24, 13.44, 4.34], [3.05, 6.79, 3.86], [10.27, 11.12, 4.16], [11.87, 0.07, 10.15], [5.94, 5.2, 12.95], [2.8, 13.58, 3.48], [5.16, 11.03, 10.23], [2.37, 2.46, 13.53], [6.68, 5.3, 2.29]], "Te": [[8.33, 6.19, 0.2], [6.81, 1.27, 8.05], [10.87, 3.44, 2.05], [9.21, 14.36, 2.78], [9.79, 13.74, 6.61], [5.77, 8.47, 13.07], [14.37, 3.33, 0.23], [10.71, 12.12, 10.18], [7.03, 3.44, 11.04], [1.16, 2.0, 11.08], [8.77, 9.28, 10.37], [3.1, 4.86, 12.41], [0.54, 5.17, 7.55], [6.29, 11.63, 7.97], [2.17, 4.55, 4.65], [1.14, 8.46, 3.09], [11.91, 11.46, 13.91], [2.66, 11.71, 10.78], [2.58, 1.93, 6.93], [13.39, 9.52, 10.93], [5.19, 9.42, 1.79], [11.07, 3.99, 12.32], [10.05, 6.77, 11.34], [13.41, 5.8, 4.17], [0.85, 12.97, 5.05], [13.71, 13.69, 8.5], [5.82, 12.48, 1.35], [11.69, 7.97, 0.77], [13.04, 2.02, 5.47], [6.49, 6.77, 9.51], [12.48, 9.82, 4.45], [13.46, 14.35, 1.85], [10.68, 2.3, 9.36], [4.32, 10.3, 4.77], [13.96, 12.87, 12.69], [5.27, 13.61, 4.58], [0.55, 9.91, 7.22], [5.55, 3.34, 4.79], [13.81, 5.27, 10.22], [5.64, 3.33, 0.66], [4.41, 0.4, 12.58], [2.77, 1.41, 2.24], [2.29, 12.32, 1.18], [2.57, 7.49, 10.22]]}}, "density": {"method": "The volume that VASP's r²SCAN+rVV10 gave after the learned potential's quench.", "known_error": "It was about 4% under the measured density in 32 chalcogenide glasses and films.", "g_per_cm3": 5.4}, "thermal_conductivity": {"method": "Calculated by the harmonic theory of Allen and Feldman, in r²SCAN+rVV10 without spin, by our plane-wave PAW DFT code. That relaxed the cell's atoms again at its volume, to 0.003 eV/Å, and found its force constants by perturbation theory, at 300 eV and Γ. They were interpolated to 4×4×4 wavevectors. The long-ranged forces of the Born charges are left out in this cell, where the filled and empty levels at that k-point, which may be a defect's, lie within 0.5 eV, and the levels there are smeared by 0.05 eV. A mode's diffusivity sums its couplings to the others by the heat flux, and we gave that sum's delta function a Gaussian's standard deviation of 0.35 meV, which is four spacings of the lower half of the modes. The modes have Bose–Einstein statistics, and the structure is frozen at every temperature. Anharmonicity, the long free paths of sound waves, any electrons' heat and a film's interfaces are left out.", "known_error": "It usually reads low, and it failed its check on changes. For about 35 chalcogenide glasses and films at room temperature, it gave a median of about 0.75 of the measured value, and 0.6 to 1.15 for eight in ten. Most bulk selenides read about 0.7, as did Ge₂Sb₂Te₅, the best-measured film, while one laboratory's films and two Te-rich glasses mostly read high. It followed the changes among bulk Ge–Ga–Se glasses, but among like tellurides it did worse than assuming none. Other temperatures are unchecked, and many such glasses soften or crystallise below 600 K.", "at_300_k_w_per_m_k": 0.159, "along_x_y_and_z_at_300_k_w_per_m_k": [0.152, 0.167, 0.159], "by_temperature_w_per_m_k": {"100 K": 0.148, "150 K": 0.155, "200 K": 0.157, "250 K": 0.159, "300 K": 0.159, "400 K": 0.16, "500 K": 0.161, "600 K": 0.161}}, "run_times": ["r²SCAN+rVV10 relaxation, perturbation theory and Allen–Feldman sums in our DFT code (100 atoms): 922 s on 16 vCPUs (AMD EPYC)."]}